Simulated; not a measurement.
{"formula": "KCu5V3O13", "space_group": "P-1", "property": "Bader charges", "method": {"name": "r²SCAN+U (U = 3 eV on Cu and 1 eV on V), with Bader's analysis of the density", "program": "our DFT code", "known_error": "In our tests on over 100 crystals, our DFT code's and VASP's mean charges of an element differed by 0.01 e in the median, and by about 0.3 e at most, in perchlorates, where our DFT code's match a calculation with all the electrons."}, "notes": ["Sites are numbered by element in the order of the structure's list, and are given only where an element's atoms differ by 0.05 e or more.", "A Bader charge is not an oxidation state: in a salt it's usually smaller, and in an alloy it also counts how the atoms share the space.", "Our own script averages the atoms' charges, and gives any maximum of the density on a bond between two like atoms of a non-metal or metalloid to those atoms.", "The remaining notes are on the crystal's structure and ground state.", "In our tests on ten oxides and oxychlorides of divalent Cu, the gap in r²SCAN with a U missed measured ones by 0.4 eV on average, and was from 1.0 too narrow to 0.4 too wide.", "r²SCAN+U can choose the wrong magnetic order, or give one to a crystal that really has none."], "values": {"mean_charges_e": {"K": 0.88, "Cu": 1.28, "V": 2.27, "O": -1.08}, "charges_of_unlike_sites_e": {"Cu1": 1.28, "Cu2": 1.28, "Cu3": 1.31, "Cu4": 1.24, "Cu5": 1.27, "O1": -1.06, "O2": -1.09, "O3": -1.11, "O4": -1.12, "O5": -1.03, "O6": -1.19, "O7": -1.04, "O8": -1.03, "O9": -1.1, "O10": -1.06, "O11": -1.03, "O12": -1.09, "O13": -1.14}, "mean_basin_volumes_Å3": {"K": 18.5, "Cu": 9.5, "V": 7.5, "O": 13.6}}, "structure": {"cell": {"a": 6.068, "b": 8.233, "c": 10.714, "alpha": 97.92, "beta": 92.24, "gamma": 90.38}, "sites": [["K", "2i", 0.2467, 0.0188, 0.4013], ["Cu", "2i", 0.0004, 0.6033, 0.7711], ["Cu", "2i", 0.2335, 0.1108, 0.1074], ["Cu", "2i", 0.257, 0.3077, 0.6439], ["Cu", "2i", 0.2687, 0.3562, 0.9387], ["Cu", "2i", 0.4928, 0.3942, 0.2333], ["V", "2i", 0.2425, 0.6256, 0.4942], ["V", "2i", 0.2562, 0.683, 0.1198], ["V", "2i", 0.256, 0.9732, 0.7866], ["O", "2i", 0.0082, 0.7307, 0.4689], ["O", "2i", 0.0187, 0.6272, 0.1879], ["O", "2i", 0.0248, 0.8469, 0.777], ["O", "2i", 0.2405, 0.3441, 0.1177], ["O", "2i", 0.2416, 0.884, 0.1188], ["O", "2i", 0.2467, 0.5499, 0.6549], ["O", "2i", 0.2507, 0.0772, 0.662], ["O", "2i", 0.2559, 0.464, 0.3821], ["O", "2i", 0.2673, 0.1153, 0.9221], ["O", "2i", 0.2673, 0.593, 0.9659], ["O", "2i", 0.4574, 0.7477, 0.4803], ["O", "2i", 0.4805, 0.8472, 0.7767], ["O", "2i", 0.4927, 0.3648, 0.7986]], "relaxed_in": "r²SCAN+U (U = 3 eV on Cu and 1 eV on V)", "starting_structure": "a measured one from the Crystallography Open Database"}, "ground_state": {"method": "r²SCAN+U", "program": "our DFT code", "energy_above_hull_meV_per_atom": 3, "magnetic_order": "antiferromagnetic"}, "run_times": {"this_property": ["Our DFT code, r²SCAN+U single point with Bader charges (88 atoms, 48 k-points, spin-polarised): 8.1 min on 32 vCPUs (Intel Xeon)."]}}